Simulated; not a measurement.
{"title": "The residual resistivity of W (bcc) with Ru on sites of W, 3.0 for each 100 of all its sites", "composition, at.%": {"W": 97.0, "Ru": 3.0}, "the perfect crystal": "W (bcc), Im-3m (229)", "series": ["The residual resistivity of W (bcc) with Ru on sites of W", "The residual resistivity of W (bcc) with defects, about 3 for each 100 of all the crystal's sites", "The residual resistivity of metals with Ru on sites of the host, about 3 for each 100 of all the crystal's sites"], "method": "The Kubo–Greenwood formula, summed by our own script on the levels and velocities of plane-wave PAW DFT in VASP 6.6.1, in r²SCAN, PBEsol and LDA, all on structures that PBEsol relaxed at 400 eV on 2×2×2 k-points. Each method has one self-consistent run on each cell, on 8 other inequivalent k-points, at 400 eV, with a Gaussian smearing of 0.1 eV and the PBE PAW datasets Ru and W. The runs have no spin, and no moments were tried. A periodic cell conducts perfectly by itself, so each one's conductivity, as a mean over directions, was summed with an added scattering rate η of 0.1 to 0.5 eV (a Lorentzian's half width), and fitted to 1/(ρ + aη) + cη. The result is the cells' mean ρ, and the extrapolation is our own. The atoms are at rest, so it leaves out phonons, as well as grain boundaries, surfaces, spin–orbit coupling and localisation beyond the cell.", "structures found by": "Three supercells of different shapes each had 200 W sites. In each, 6 random W atoms were replaced by Ru. Each cell was shaken and relaxed on the learned potential PET-MAD, and PBEsol then relaxed its atoms and its cell. The disorder is frozen in, and wasn't annealed. We didn't calculate whether the crystal would hold so much, or would hold it in this form, so a real film may instead have other defects, clusters or a second phase.", "our tests": "We compared about 680 of our results with about 3 defects for each 100 sites, in PBEsol, with the dilute limit by another method and program, which they needn't match exactly. In hosts with ample carriers, about 530 defects with no spin gave a median of 0.99 times that limit, with four fifths between 0.78 and 1.22 times, and all between 0.3 and 2.5. Another 70 weak scatterers, whose limit is under 5 µΩ·cm, gave 0.8 to 2.3 times, and 34 that were run with spin 0.2 to 1.9. In semimetals and other hosts with few carriers, 46 gave 0.1 to 3.3 times. That leaves out the cases that we call unresolved and ten whose guests lay in another place, and no larger amount was compared. The functionals share these errors, so their spread is no bound on them.", "lab check": "This method narrowly passed its lab check on crystals. r²SCAN (or PBEsol, for three with moments) was off by a factor of 1.32 on average, where our limit for passing is 1.35, against the measured residual resistivities of 21 crystals with 2 to 26% of vacancies or solutes. It gave 0.6 to 1.3 times the measured value, but 3.5 times for one nitride whose perfect crystal is unstable. It put in the right order all ten pairs that differ only in amount, and whose measured values differ by over 20%. None had interstitials or exchanged atoms, and none was of NiAl, TiN, Ru, Mo, Rh or Ir.", "results": {"r²SCAN": {"the residual resistivity, in µΩ·cm": 11.4, "the same from each cell alone, µΩ·cm": [12.3, 12.3, 9.6], "the same from η of 0.2 to 0.6 eV, µΩ·cm": 12.7, "the same for the perfect crystal, which should give zero, µΩ·cm": 0.1, "states at the Fermi level, per eV and atom": 0.52, "the perfect crystal's states there": 0.4}, "PBEsol": {"the residual resistivity, in µΩ·cm": 10.7, "the same from each cell alone, µΩ·cm": [11.0, 12.2, 9.1], "the same from η of 0.2 to 0.6 eV, µΩ·cm": 11.9, "the same for the perfect crystal, which should give zero, µΩ·cm": 0.1, "states at the Fermi level, per eV and atom": 0.58, "the perfect crystal's states there": 0.44}, "LDA": {"the residual resistivity, in µΩ·cm": 10, "the same from each cell alone, µΩ·cm": [10.4, 11.0, 8.7], "the same from η of 0.2 to 0.6 eV, µΩ·cm": 11.0, "the same for the perfect crystal, which should give zero, µΩ·cm": 0.1, "states at the Fermi level, per eV and atom": 0.6, "the perfect crystal's states there": 0.45}}, "the methods' range, as % of their mean": 13, "the resistivity over the number of defects for each 100 of all the sites, µΩ·cm": {"r²SCAN": 3.8, "PBEsol": 3.6, "LDA": 3.3}, "each element's rough share of the states at the Fermi level within the atoms' spheres, in r²SCAN, %": {"W": 91, "Ru": 10}, "the relaxed cells, in PBEsol": {"density, g/cm³": 19.5, "the perfect crystal's density, g/cm³": 19.7, "swelling over the perfect crystal with as many sites, % by volume (unsure by 0.5 points or more)": -0.4, "the largest principal strain of any cell against the perfect crystal, at equal volumes, % (unsure by up to 2 points)": 0.1, "rms move of the atoms from their sites, Å": 0.02, "shortest and typical distance from an atom of the first element to the nearest of the second, Å": {"Ru–Ru": [2.87, 5.32], "Ru–W": [2.64, 2.72], "W–W": [2.67, 2.71]}}, "the first cell": {"vectors, Å": [[-3.137, -6.275, -12.556], [3.137, -12.554, 6.28], [-14.135, -1.572, 4.715]], "atoms, Å": [["Ru", -7.86, -10.99, -4.71], ["Ru", -9.41, -15.69, 0.0], ["Ru", -4.72, -10.99, 1.57], ["Ru", -12.55, -6.26, 3.15], ["Ru", -9.47, -3.2, 3.2], ["Ru", -7.82, -1.52, 1.53], ["W", -9.43, -18.86, -3.12], ["W", -7.86, -17.28, -4.71], ["W", -6.28, -15.69, -6.27], ["W", -6.27, -18.83, -3.12], ["W", -4.72, -17.26, -4.71], ["W", -3.14, -15.69, -6.27], ["W", -1.57, -14.12, -7.85], ["W", -1.57, -17.26, -4.71], ["W", -14.13, -14.12, -4.7], ["W", -12.56, -12.55, -6.28], ["W", -14.13, -17.26, -1.56], ["W", -12.56, -15.7, -3.13], ["W", -10.99, -14.12, -4.7], ["W", -9.43, -12.56, -6.28], ["W", -7.85, -10.99, -7.82], ["W", -6.29, -9.42, -9.42], ["W", -4.72, -7.84, -10.98], ["W", -12.56, -18.83, 0.01], ["W", -11.0, -17.27, -1.57], ["W", -9.42, -15.7, -3.1], ["W", -7.85, -14.1, -4.71], ["W", -6.28, -12.56, -6.28], ["W", -4.71, -10.98, -7.84], ["W", -3.14, -9.42, -9.42], ["W", -7.85, -17.28, -1.58], ["W", -6.29, -15.69, -3.13], ["W", -4.71, -14.12, -4.7], ["W", -3.14, -12.55, -6.28], ["W", -1.57, -10.98, -7.85], ["W", -4.71, -17.26, -1.56], ["W", -3.14, -15.69, -3.14], ["W", -1.56, -14.12, -4.71], ["W", 0.0, -15.69, -3.14], ["W", -15.7, -9.42, -6.28], ["W", -14.14, -7.83, -7.84], ["W", -14.12, -10.99, -4.7], ["W", -12.56, -9.41, -6.29], ["W", -10.99, -7.84, -7.88], ["W", -14.14, -14.12, -1.56], ["W", -12.56, -12.55, -3.14], ["W", -10.97, -10.99, -4.7], ["W", -9.43, -9.4, -6.29], ["W", -7.86, -7.85, -7.85], ["W", -6.28, -6.28, -9.42], ["W", -12.53, -15.69, 0.0], ["W", -11.0, -14.12, -1.57], ["W", -9.43, -12.57, -3.12], ["W", -6.28, -9.41, -6.28], ["W", -4.71, -7.84, -7.85], ["W", -3.14, -6.28, -9.42], ["W", -11.0, -17.27, 1.58], ["W", -7.85, -14.11, -1.58], ["W", -6.27, -12.56, -3.13], ["W", -4.74, -10.99, -4.69], ["W", -3.14, -9.41, -6.28], ["W", -15.7, -9.42, -3.13], ["W", -7.85, -17.27, 1.58], ["W", -6.31, -15.69, 0.01], ["W", -4.71, -14.12, -1.55], ["W", -3.14, -12.55, -3.14], ["W", -1.58, -10.99, -4.71], ["W", -3.15, -15.69, 0.01], ["W", -1.57, -14.12, -1.57], ["W", 0.0, -12.55, -3.14], ["W", 0.0, -15.69, 0.0], ["W", -14.13, -7.85, -4.71], ["W", -12.56, -6.25, -6.28], ["W", -14.13, -10.98, -1.56], ["W", -12.56, -9.41, -3.14], ["W", -10.99, -7.85, -4.72], ["W", -9.42, -6.27, -6.27], ["W", -12.56, -12.56, 0.01], ["W", -10.99, -10.98, -1.57], ["W", -9.43, -9.41, -3.13], ["W", -7.86, -7.87, -4.71], ["W", -6.28, -6.28, -6.28], ["W", -4.71, -4.71, -7.84], ["W", -12.56, -15.69, 3.14], ["W", -11.0, -14.12, 1.58], ["W", -9.42, -12.58, 0.01], ["W", -7.85, -10.98, -1.59], ["W", -6.27, -9.41, -3.13], ["W", -4.72, -7.85, -4.7], ["W", -3.14, -6.28, -6.28], ["W", -9.42, -15.69, 3.12], ["W", -7.84, -14.11, 1.59], ["W", -6.3, -12.57, -0.01], ["W", -4.72, -10.98, -1.54], ["W", -3.14, -9.42, -3.14], ["W", -1.57, -7.85, -4.71], ["W", -6.28, -15.69, 3.15], ["W", -4.72, -14.1, 1.58], ["W", -3.13, -12.56, 0.0], ["W", -1.58, -10.98, -1.56], ["W", -14.13, -10.99, 1.58], ["W", -1.58, -14.12, 1.57], ["W", 0.0, -12.56, 0.0], ["W", 1.57, -14.12, 1.57], ["W", -15.7, -6.28, -3.13], ["W", -14.13, -7.85, -1.56], ["W", -12.56, -6.27, -3.13], ["W", -12.56, -9.41, 0.01], ["W", -11.0, -7.84, -1.57], ["W", -9.42, -6.28, -3.13], ["W", -7.86, -4.71, -4.71], ["W", -12.57, -12.54, 3.15], ["W", -10.98, -10.98, 1.57], ["W", -9.42, -9.43, 0.0], ["W", -7.86, -7.84, -1.57], ["W", -6.28, -6.28, -3.14], ["W", -4.71, -4.71, -4.71], ["W", -10.99, -14.12, 4.72], ["W", -9.42, -12.55, 3.14], ["W", -7.83, -10.98, 1.56], ["W", -6.29, -9.41, 0.0], ["W", -4.71, -7.85, -1.56], ["W", -3.14, -6.28, -3.14], ["W", -1.56, -4.71, -4.7], ["W", -9.42, -15.69, 6.28], ["W", -7.85, -14.13, 4.72], ["W", -6.29, -12.56, 3.15], ["W", -3.13, -9.41, -0.01], ["W", -1.56, -7.84, -1.57], ["W", -4.72, -14.12, 4.74], ["W", -3.13, -12.56, 3.15], ["W", -1.6, -10.98, 1.57], ["W", 0.0, -9.42, 0.0], ["W", -1.58, -14.13, 4.72], ["W", 0.0, -12.55, 3.14], ["W", 1.56, -10.98, 1.57], ["W", -14.13, -4.71, -1.56], ["W", -14.14, -7.85, 1.57], ["W", -12.56, -6.28, 0.03], ["W", -10.99, -4.71, -1.57], ["W", -12.56, -9.39, 3.15], ["W", -10.99, -7.85, 1.57], ["W", -9.42, -6.28, 0.01], ["W", -7.85, -4.7, -1.56], ["W", -6.28, -3.14, -3.13], ["W", -10.99, -10.99, 4.71], ["W", -9.43, -9.4, 3.14], ["W", -7.85, -7.84, 1.57], ["W", -6.28, -6.28, 0.0], ["W", -4.7, -4.71, -1.57], ["W", -3.14, -3.14, -3.14], ["W", -10.98, -14.13, 7.86], ["W", -9.43, -12.55, 6.28], ["W", -7.86, -10.99, 4.7], ["W", -6.29, -9.4, 3.15], ["W", -4.72, -7.87, 1.58], ["W", -3.14, -6.28, 0.0], ["W", -1.54, -4.71, -1.57], ["W", -7.82, -14.12, 7.85], ["W", -6.3, -12.55, 6.28], ["W", -4.72, -10.99, 4.69], ["W", -3.14, -9.41, 3.15], ["W", -1.58, -7.85, 1.57], ["W", -0.01, -6.28, 0.01], ["W", -3.14, -12.55, 6.28], ["W", -1.57, -10.98, 4.7], ["W", 0.0, -9.42, 3.14], ["W", 0.0, -12.56, 6.28], ["W", 1.57, -10.99, 4.71], ["W", -14.14, -4.7, 1.57], ["W", -10.99, -4.71, 1.54], ["W", -9.42, -3.14, 0.03], ["W", -12.56, -9.42, 6.28], ["W", -10.99, -7.85, 4.72], ["W", -9.45, -6.25, 3.15], ["W", -7.85, -4.67, 1.57], ["W", -6.28, -3.16, 0.0], ["W", -11.0, -10.99, 7.86], ["W", -9.42, -9.42, 6.29], ["W", -7.86, -7.85, 4.71], ["W", -6.3, -6.27, 3.14], ["W", -4.72, -4.71, 1.58], ["W", -3.15, -3.14, 0.0], ["W", -1.56, -1.57, -1.57], ["W", -9.42, -12.57, 9.42], ["W", -7.85, -10.99, 7.85], ["W", -6.28, -9.42, 6.29], ["W", -4.72, -7.85, 4.71], ["W", -3.15, -6.27, 3.14], ["W", -1.57, -4.71, 1.57], ["W", -0.01, -3.13, 0.01], ["W", -1.57, -7.85, 4.71], ["W", 0.0, -6.28, 3.14], ["W", -12.54, -3.17, 3.14], ["W", -12.57, -6.28, 6.26], ["W", -11.0, -4.71, 4.74], ["W", -7.83, -4.72, 4.73], ["W", -6.32, -3.15, 3.15], ["W", -4.74, -1.57, 1.57], ["W", -14.13, -1.58, 4.72]]}, "run_times": ["relaxations with the learned potential PET-MAD, and not DFT, 4 runs (200 atoms): 16 to 26 s each on 4 vCPUs (AMD EPYC, Intel Xeon).", "PBEsol relaxation, in VASP, 4 runs (200 atoms): 775 to 2,628 s each on 32 vCPUs (AMD EPYC).", "r²SCAN single point with optical matrix elements, in VASP, 6 runs (200 atoms): 2,029 to 3,425 s each on 32 vCPUs (AMD EPYC, Intel Xeon).", "PBEsol single point with optical matrix elements, in VASP, 6 runs (200 atoms): 1,462 to 2,335 s each on 32 vCPUs (AMD EPYC, Intel Xeon).", "LDA single point with optical matrix elements, in VASP, 6 runs (200 atoms): 1,051 to 3,911 s each on 32 vCPUs (AMD EPYC, Intel Xeon)."]}